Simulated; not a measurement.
{"material": "amorphous SiO₂/largely crystalline HfO₂ with an oxide layer of 75% La and 25% Li", "family": "dipole layers between amorphous silica and largely crystalline hafnia", "design": {"dopant": "La", "codopant": "Li", "share": 25}, "added_cations_1e14_per_cm2": {"La": 5.44, "Li": 1.81}, "method": "Learned potentials made this structure. NEP89 quenched the two films, and PET-MAD relaxed them, and then, with every mass set to 25 u, melted the middle of the stack at 5000 K, held it at 3200 K for 4.5 ps, cooled it to 1400 K in 9 ps and then to 100 K, and relaxed it. r²SCAN at 500 eV (PAW, Γ point, dipole correction) then relaxed it for up to 12 steps, towards 0.12 eV/Å. Atoms tagged 0 stayed where the potentials put them, and those tagged 2 moved as one body. The undoped stacks' and crystalline oxides' values were calculated beforehand in the DFT code, with the same PAW files. A threshold shift is the vacuum step of a blank, which is the same stack with a layer of HfO₂, less this stack's.", "check_against_measurements": "This method missed its check: for six elements, differences between mean shifts were 0.32 V off, where 0.25 was allowed and predicting no change gives 0.44. That supports a large change's direction, and not its size. The other quantities are unchecked. No measured shift was compared for Li.", "limits": "There is no silicon channel, gate metal or fixed charge, and the layer was put at the interface by hand. The potentials have no explicit long-range electrostatics. PET-MAD's energies favour large dipoles more than r²SCAN's do, so it probably exaggerates differences between layers. The slab's free faces can set its gap. The melt's height is fixed by an assumed volume for each oxide, which the added thickness mostly repeats.", "note": "This is one small glass. Its step scatters from glass to glass by 0.6 to 1.2 V, depending on the layer, so only the mean of many is a prediction. A state's shares are as the DFT code divides it among the atoms, and another division would give other shares.", "zero_of_the_shifts": "The blank only adds HfO₂ to HfO₂, which should shift nothing, yet its vacuum step lies 0.26 ± 0.05 V from that of the stack with no layer, for an unknown cause. So the zero of these shifts is unsure by about that much, and those from the blank were mostly more negative than the measured ones.", "threshold_shift_of_all_cells_V": {"mean": -0.738, "standard_error": 0.068, "cells": 127, "mean_from_the_stack_with_no_layer": -0.471}, "r2SCAN": {"vacuum_step_hafnia_less_silica_eV": -0.377, "slab_gap_eV": 4.155, "highest_filled_state_shares": {"O": 0.88, "Si": 0.0, "Hf": 0.01, "La": 0.1, "Li": 0.0}, "lowest_empty_state_shares": {"O": 0.66, "Si": 0.22, "Hf": 0.01, "La": 0.08, "Li": 0.02}, "threshold_shift_V": -1.241, "largest_force_left_eV_per_angstrom": 0.111, "dopants": {"La": {"effective_coordination_number": 5.22, "oxygen_bond_angstrom": 2.429, "share_of_its_oxygens_on_Si": 0.48, "share_of_its_oxygens_on_Hf": 0.48}, "Li": {"effective_coordination_number": 3.18, "oxygen_bond_angstrom": 1.972, "share_of_its_oxygens_on_Si": 0.57, "share_of_its_oxygens_on_Hf": 0.43}}, "Si_O_Si_bridges": 44, "oxygens_on_one_Si": 8, "O_O_bonds": 0}, "structure_from_the_learned_potentials": {"cell_angstrom": [10.5, 10.5, 29.0], "elements": "O O O O Si O Si O O O O O Si O O Si Si Si O Si Si O O O Si O Si O O Si O O O Si O O O O O Si Si O O Si O O O O O Si Si O O O O O O Si Si O Si O O O Si Si O O Si O O Si O O Hf Hf O O O O O O O O O Hf Hf O Hf O Hf Hf Hf Hf O O Hf O Hf O O O O O O O O Hf Hf O Hf Hf Hf O O O Hf O O O O O O Hf O Hf O O O O O O Hf Hf O O O Hf O O O O Hf Hf O O La La O O O La La La O O O Li O Li O La", "tags": "101100001101111010111001000011101101111100010001011101000000111001010010112112121122211212111222212212111212222211222221211211111212212111122212111111111111111111", "positions_angstrom": [[3.908, 8.63, 9.895], [8.443, 6.073, 7.907], [6.172, 5.145, 12.236], [4.122, 0.836, 10.305], [9.724, 2.888, 8.388], [2.887, 0.908, 8.093], [4.263, 3.494, 7.06], [10.034, 6.24, 5.897], [1.041, 9.138, 10.02], [0.876, 5.874, 12.446], [4.219, 4.968, 6.394], [6.983, 7.692, 11.637], [3.269, 1.852, 9.362], [5.414, 6.426, 10.046], [9.877, 6.646, 10.443], [7.697, 0.242, 5.918], [1.874, 3.084, 13.31], [8.454, 5.959, 6.274], [0.287, 0.493, 11.652], [2.507, 5.895, 12.469], [6.612, 6.178, 11.084], [3.634, 6.554, 8.255], [2.22, 6.694, 6.091], [0.57, 2.928, 12.263], [1.938, 1.7, 7.006], [7.77, 4.581, 5.683], [6.352, 8.117, 6.177], [4.83, 7.526, 6.033], [7.75, 5.363, 10.261], [6.753, 9.327, 11.552], [8.096, 3.143, 12.741], [3.028, 2.708, 6.304], [8.927, 8.844, 9.107], [9.074, 5.662, 9.381], [8.655, 2.882, 7.201], [9.709, 2.052, 9.881], [3.108, 9.005, 16.218], [2.998, 6.755, 13.73], [1.93, 2.196, 10.222], [0.501, 1.957, 10.947], [7.491, 9.409, 8.561], [9.236, 10.458, 5.474], [0.541, 7.594, 7.992], [1.02, 9.554, 11.572], [6.641, 9.567, 5.445], [3.904, 3.24, 8.653], [10.012, 4.357, 9.023], [6.751, 9.79, 9.957], [6.643, 8.289, 7.76], [3.937, 6.994, 9.79], [6.71, 3.865, 13.152], [2.606, 9.736, 11.944], [7.672, 0.173, 7.552], [2.876, 4.301, 12.734], [0.144, 10.117, 7.759], [0.609, 8.67, 5.59], [5.844, 3.1, 6.889], [0.024, 8.908, 8.84], [0.727, 7.261, 6.391], [7.322, 1.73, 5.366], [10.124, 6.848, 12.095], [2.785, 1.817, 13.599], [2.989, 6.393, 10.972], [1.306, 0.767, 5.834], [0.179, 10.134, 6.129], [3.942, 9.847, 10.965], [0.671, 2.4, 7.807], [8.989, 6.508, 13.165], [3.73, 6.478, 6.658], [7.495, 7.1, 5.632], [6.869, 4.629, 14.62], [7.357, 3.101, 6.272], [5.054, 5.386, 19.977], [3.026, 5.204, 16.394], [7.444, 7.159, 23.206], [1.03, 3.785, 19.524], [8.933, 8.815, 15.912], [8.592, 1.91, 23.634], [8.978, 2.006, 15.966], [8.918, 3.661, 21.821], [7.614, 1.878, 19.595], [10.246, 8.884, 19.942], [3.342, 5.406, 23.632], [0.944, 3.657, 21.628], [0.905, 8.909, 23.587], [1.008, 0.032, 19.52], [9.008, 1.9, 17.986], [8.593, 8.908, 23.634], [6.498, 3.699, 19.446], [6.192, 3.662, 21.622], [3.719, 8.947, 18.243], [4.048, 1.869, 18.065], [1.127, 7.187, 19.515], [7.444, 3.659, 23.208], [3.348, 8.913, 23.63], [6.151, 8.911, 23.575], [4.784, 8.912, 22.101], [10.286, 0.1, 17.951], [10.035, 8.91, 22.112], [3.347, 1.91, 23.63], [5.577, 2.747, 13.362], [3.663, 3.659, 21.813], [5.111, 0.024, 17.954], [7.717, 7.127, 17.715], [4.968, 7.144, 18.011], [3.668, 7.16, 21.821], [2.5, 7.167, 17.975], [4.783, 1.911, 22.101], [7.447, 0.158, 23.207], [0.903, 1.911, 23.589], [10.035, 1.91, 22.113], [2.197, 3.658, 23.211], [6.482, 0.128, 19.432], [10.361, 7.232, 17.932], [8.916, 7.163, 21.816], [6.147, 5.41, 23.578], [2.197, 7.159, 23.212], [6.194, 7.158, 21.62], [0.946, 7.162, 21.627], [2.273, 5.435, 19.742], [3.667, 0.162, 21.814], [10.24, 5.425, 19.904], [5.062, 1.923, 19.889], [2.202, 0.159, 23.213], [4.204, 1.812, 16.069], [6.405, 7.172, 19.444], [9.213, 5.639, 16.044], [0.04, 1.932, 19.868], [10.465, 3.777, 17.818], [0.899, 5.414, 23.579], [2.28, 8.885, 19.721], [8.589, 5.412, 23.631], [4.781, 5.409, 22.103], [3.74, 5.418, 18.323], [6.151, 1.912, 23.574], [2.589, 3.286, 18.367], [5.048, 8.905, 19.962], [9.011, 5.456, 18.09], [7.582, 8.9, 19.54], [8.92, 0.159, 21.822], [0.946, 0.158, 21.632], [6.195, 0.159, 21.621], [8.99, 8.903, 17.987], [10.031, 5.413, 22.107], [7.729, 10.231, 12.428], [1.267, 3.657, 14.713], [4.084, 10.412, 14.624], [1.819, 7.102, 15.772], [2.621, 0.487, 18.435], [6.106, 9.397, 14.928], [5.173, 9.636, 12.007], [7.919, 0.131, 14.96], [9.409, 3.886, 14.627], [4.37, 3.802, 14.995], [7.56, 5.472, 19.647], [5.122, 3.791, 17.894], [0.214, 8.402, 12.359], [1.578, 3.698, 16.632], [7.917, 3.703, 17.922], [8.059, 1.515, 11.742], [7.782, 0.195, 17.689], [7.582, 7.034, 15.154]]}, "structure_after_r2SCAN": {"cell_angstrom": [10.5, 10.5, 29.0], "elements": "O O O O Si O Si O O O O O Si O O Si Si Si O Si Si O O O Si O Si O O Si O O O Si O O O O O Si Si O O Si O O O O O Si Si O O O O O O Si Si O Si O O O Si Si O O Si O O Si O O Hf Hf O O O O O O O O O Hf Hf O Hf O Hf Hf Hf Hf O O Hf O Hf O O O O O O O O Hf Hf O Hf Hf Hf O O O Hf O O O O O O Hf O Hf O O O O O O Hf Hf O O O Hf O O O O Hf Hf O O La La O O O La La La O O O Li O Li O La", "tags": "101100001101111010111001000011101101111100010001011101000000111001010010112112121122211212111222212212111212222211222221211211111212212111122212111111111111111111", "positions_angstrom": [[3.962, 8.706, 9.821], [8.443, 6.073, 7.907], [6.113, 5.059, 12.075], [4.154, 0.887, 10.287], [9.724, 2.888, 8.388], [2.887, 0.908, 8.093], [4.263, 3.494, 7.06], [10.034, 6.24, 5.897], [1.063, 9.191, 9.982], [0.979, 5.946, 12.437], [4.219, 4.968, 6.394], [6.929, 7.748, 11.727], [3.269, 1.864, 9.352], [5.471, 6.529, 10.013], [10.056, 6.691, 10.308], [7.697, 0.242, 5.918], [1.983, 3.085, 13.054], [8.454, 5.959, 6.274], [0.311, 0.527, 11.63], [2.612, 5.852, 12.276], [6.627, 6.231, 11.089], [3.634, 6.554, 8.255], [2.22, 6.694, 6.091], [0.553, 3.039, 12.122], [1.938, 1.7, 7.006], [7.77, 4.581, 5.683], [6.352, 8.117, 6.177], [4.83, 7.526, 6.033], [7.835, 5.505, 10.291], [6.765, 9.393, 11.511], [8.17, 3.165, 12.548], [3.028, 2.708, 6.304], [8.924, 8.847, 9.114], [9.128, 5.7, 9.358], [8.655, 2.882, 7.201], [9.674, 2.037, 9.855], [3.248, 9.474, 15.73], [3.298, 6.596, 13.512], [1.905, 2.192, 10.151], [0.496, 1.976, 10.9], [7.491, 9.409, 8.561], [9.236, 10.458, 5.474], [0.541, 7.594, 7.992], [1.076, 9.611, 11.53], [6.641, 9.567, 5.445], [3.904, 3.24, 8.653], [10.012, 4.357, 9.023], [6.692, 9.769, 9.902], [6.643, 8.289, 7.76], [3.991, 7.074, 9.734], [6.816, 3.873, 13.057], [2.654, 9.723, 11.882], [7.672, 0.173, 7.552], [2.964, 4.252, 12.354], [0.144, 10.117, 7.759], [0.609, 8.67, 5.59], [5.844, 3.1, 6.889], [0.024, 8.908, 8.84], [0.727, 7.261, 6.391], [7.322, 1.73, 5.366], [10.25, 6.903, 11.947], [2.723, 1.696, 13.097], [2.959, 6.464, 10.812], [1.306, 0.767, 5.834], [0.179, 10.134, 6.129], [3.979, 9.892, 10.922], [0.671, 2.4, 7.807], [9.019, 6.521, 12.855], [3.73, 6.478, 6.658], [7.495, 7.1, 5.632], [7.027, 4.842, 14.372], [7.357, 3.101, 6.272], [5.222, 5.886, 19.483], [3.002, 5.608, 16.085], [7.609, 7.676, 22.687], [1.161, 4.304, 19.049], [9.175, 9.276, 15.435], [8.757, 2.426, 23.115], [9.185, 2.476, 15.524], [9.083, 4.177, 21.302], [7.775, 2.381, 19.081], [10.4, 9.398, 19.422], [3.507, 5.922, 23.112], [1.11, 4.173, 21.109], [1.07, 9.425, 23.068], [1.171, 0.544, 19.014], [9.201, 2.412, 17.515], [8.758, 9.424, 23.115], [6.656, 4.202, 18.922], [6.358, 4.178, 21.102], [3.862, 9.476, 17.745], [4.168, 2.383, 17.596], [1.284, 7.71, 19.022], [7.61, 4.176, 22.688], [3.513, 9.43, 23.111], [6.317, 9.427, 23.056], [4.949, 9.428, 21.582], [10.473, 0.6, 17.437], [10.201, 9.426, 21.593], [3.512, 2.426, 23.111], [5.728, 2.74, 13.444], [3.829, 4.176, 21.294], [5.272, 0.573, 17.345], [7.91, 7.625, 17.232], [5.145, 7.61, 17.493], [3.833, 7.677, 21.302], [2.699, 7.686, 17.529], [4.948, 2.428, 21.582], [7.612, 0.675, 22.688], [1.068, 2.428, 23.07], [10.2, 2.427, 21.594], [2.362, 4.175, 22.692], [6.637, 0.642, 18.884], [10.574, 7.748, 17.402], [9.082, 7.679, 21.297], [6.312, 5.927, 23.059], [2.362, 7.676, 22.693], [6.359, 7.675, 21.1], [1.111, 7.679, 21.108], [2.407, 5.961, 19.288], [3.832, 0.679, 21.295], [10.383, 5.96, 19.39], [5.246, 2.43, 19.38], [2.367, 0.676, 22.694], [3.979, 2.487, 15.636], [6.577, 7.678, 18.924], [9.463, 6.141, 15.583], [0.177, 2.436, 19.364], [10.623, 4.246, 17.33], [1.065, 5.93, 23.06], [2.431, 9.399, 19.235], [8.755, 5.929, 23.112], [4.946, 5.926, 21.584], [3.88, 5.937, 17.909], [6.316, 2.429, 23.055], [2.753, 3.735, 18.063], [5.207, 9.444, 19.411], [9.185, 5.938, 17.592], [7.734, 9.409, 19.027], [9.085, 0.676, 21.302], [1.111, 0.675, 21.113], [6.36, 0.675, 21.102], [9.177, 9.411, 17.499], [10.196, 5.929, 21.588], [7.842, 10.355, 12.165], [1.499, 3.747, 14.431], [4.378, 11.026, 14.348], [1.911, 7.571, 15.381], [2.803, 0.95, 17.953], [6.408, 9.668, 14.597], [5.206, 9.737, 11.973], [8.108, 0.62, 14.559], [9.657, 4.336, 14.203], [4.514, 4.503, 14.711], [7.711, 5.974, 19.136], [5.258, 4.321, 17.363], [0.301, 8.436, 12.317], [1.797, 3.982, 16.244], [8.071, 4.207, 17.415], [8.139, 1.627, 11.401], [7.965, 0.682, 17.194], [7.706, 7.558, 14.764]]}, "run_times": ["melt and quench of 2 cells with the learned potential PET-MAD, 64 runs (162 atoms): 2,010 to 5,324 s each on 4 vCPUs (AMD EPYC, Intel Xeon).", "r²SCAN relaxation, 127 runs (162 atoms): 122 to 1,111 s each on 16 vCPUs (AMD EPYC, Intel Xeon).", "HSE06 single point, 4 runs (162 atoms): 418 to 564 s each on 16 vCPUs (AMD EPYC)."]}